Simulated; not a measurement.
{"formula": "MgNiIn5", "space_group": "P4/mmm", "property": "relaxed structure and formation energy", "method": {"name": "r²SCAN", "program": "dft", "known_error": "On alloys and other crystals with few anions or none in our tests, it missed measured formation enthalpies by 0.05 eV per atom and volumes by 1.5% on average. Its competing phases and elements may have used any of our builds. Put on one zero, their energies agreed within 0.13 meV per atom in nine of ten, but about one magnetic run in fifty ended in another state."}, "notes": ["A learned potential took the relaxation's first steps, and DFT finished it. No distortion of lower symmetry was looked for, except any that an order of spins or orbitals brings, so the crystal may be unstable against one.", "The hull is built from a list of measured and predicted phases of these elements, in the same method. Most of those were relaxed by a learned potential and then loosely by DFT, which in a few left the potential's cell as it was.", "In our tests the cohesive energies of 22 transition metals missed by 0.4 eV per atom on average, and a compound carries its elements' errors in proportion.", "The states at the Fermi level are averaged over about 0.1 eV.", "A label such as In1 counts that element's sites, in the structure's order.", "The formation energy is relative to hcp Mg, ferromagnetic fcc Ni and tetragonal In.", "Our list of phases has no other structure of this formula, so none was compared."], "caution": "Some of these results are doubtful; see the notes after them.", "values": {"formation_energy_eV_per_atom": -0.08, "energy_above_hull_meV_per_atom": 56, "cohesive_energy_eV_per_atom": 2.7, "band_gap_eV": 0.0, "states_at_fermi_level_per_eV_per_atom": 0.39, "unenhanced_sommerfeld_coefficient_mJ_per_K2_per_mol_of_atoms": 0.93, "density_g_per_cm3": 7.07, "volume_Å3_per_atom": 22.04, "magnetic_order": "none", "dimensions_of_bonding": 3, "is_polar": false, "nearest_neighbours_Å": {"Ni–In": 2.7, "Mg–In": 3.16}, "neighbours": {"Mg": "12 In (4 at 3.16 and 8 at 3.24 Å) [cuboctahedron]", "Ni": "8 In at 2.70 Å [cube]", "In1": "4 Mg at 3.16 Å and 8 In at 3.24 Å [cuboctahedron]", "In2": "2 Ni at 2.70 Å (112° apart), 7 In (1 at 3.03, 4 at 3.16 and 2 at 3.24 Å) and 2 Mg at 3.24 Å"}, "shortest_distances_of_other_pairs_Å": {"Mg–Ni": 3.86}, "lowest_mixture_of_other_formulas": [{"formula": "Mg2In5", "space_group": "P4/mbm", "share_of_atoms": 0.5, "formation_energy_eV_per_atom": -0.096, "structure_is_by_analogy": true}, {"formula": "Ni3In7", "space_group": "Im-3m", "share_of_atoms": 0.476, "formation_energy_eV_per_atom": -0.183, "structure_is_from": "the Materials Project"}, {"formula": "In", "share_of_atoms": 0.024}], "energy_above_that_mixture_meV_per_atom": 56}, "structure": {"cell": {"a": 4.469, "c": 7.727}, "sites": [["Mg", "1a", 0, 0, 0], ["Ni", "1b", 0, 0, 0.5], ["In", "1c", 0.5, 0.5, 0], ["In", "4i", 0, 0.5, 0.3042]], "relaxed_in": "r²SCAN", "before_relaxation": {"source": "a calculated one from the Alexandria database", "space_group": "P4/mmm", "cell": {"a": 4.498, "c": 8.014}, "sites": [["Mg", "1a", 0, 0, 0], ["Ni", "1b", 0, 0, 0.5], ["In", "1c", 0.5, 0.5, 0], ["In", "4i", 0, 0.5, 0.3067]]}}, "notes_on_the_results": {"notes": ["In a separate calculation of its elastic constants at 0 K, a strain lowered the structure's energy, so it came out mechanically unstable. These values are for it undistorted.", "No lower state came from starting with parallel or opposed spins."]}, "run_times": {"relaxation_and_ground_state": ["The learned potential PET-OMat, first guess at the structure, which DFT may not use (7 atoms): 11 s on 4 vCPUs (AMD EPYC).", "r²SCAN single point, 10 runs: from 7 s (7 atoms, 256 k-points, light settings) to 17 s (14 atoms, 96 k-points, spin-polarised, light settings) on 4 vCPUs, summing to 2.0 min.", "r²SCAN relaxation (7 atoms, 256 k-points, 6 steps): 21 s on 4 vCPUs (AMD EPYC).", "r²SCAN relaxation (7 atoms, 576 k-points, 6 steps): 12 s on 16 vCPUs (AMD EPYC).", "r²SCAN single point with band energies (7 atoms, 294 k-points, bands at 160 k-points): 16 s on 4 vCPUs (AMD EPYC).", "Together these used 14 vCPU-minutes."]}}